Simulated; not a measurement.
{"formula": "NdMn2", "space_group": "Ama2", "property": "plasma frequency and Fermi velocity", "method": {"name": "r²SCAN", "program": "Our DFT code and BoltzTraP2 26.3.1", "known_error": "In our tests on 28 metals, its plasma frequencies missed the measured ones by 13% in the median and were mostly too high, most of all in the magnets Fe and FeSn, at 1.7 and 2.6 times the measured."}, "notes": ["BoltzTraP2 interpolated the bands from 1801 irreducible k-points. The sums over the Fermi surface are at 300 K, without spin–orbit coupling. The plasma frequency is Drude's, unscreened. All electrons are taken to have one mean free path λ, which isn't calculated. Correlations that make electrons heavier are left out.", "These are the figures of the magnetic order that is given, and can change much with that order.", "The remaining notes are on the crystal's structure and ground state.", "Nd is calculated as trivalent, with its 4f electrons held in the core, so their moment and levels are left out. Its PAW file is pslibrary's, regenerated with an added f projector that was set by agreement with VASP.", "A non-collinear magnetic order, of which none was calculated, may be lower.", "r²SCAN can give a metal moments that are too large, or that the real one lacks, and can choose the wrong order.", "r²SCAN's large moments on Mn made several metals' volumes over 5% too large in our tests."], "structure": {"cell": {"a": 9.216, "b": 9.958, "c": 5.584}, "sites": [["Nd", "8c", 0.0644, 0.1668, 0], ["Mn", "4a", 0, 0, 0.4923], ["Mn", "4b", 0.25, 0.1602, 0.5088], ["Mn", "4b", 0.25, 0.4146, 0.2686], ["Mn", "4b", 0.25, 0.4175, 0.7683]], "relaxed_in": "r²SCAN", "starting_structure": "a calculated one from the Materials Project"}, "values": {"plasma_frequency_eV": 1.76, "rms_fermi_velocity_1e5_m_per_s": 2.01, "resistivity_times_mean_free_path_1e-16_ohm_m2": 34.2, "lowest_plasma_frequency_eV": 1.53, "highest_plasma_frequency_eV": 2.06, "resistivity_times_mean_free_path_along_best_axis_1e-16_ohm_m2": 26.0, "resistivity_times_mean_free_path_along_worst_axis_1e-16_ohm_m2": 43.0, "spin_polarisation_of_current_percent": -43}, "ground_state": {"method": "r²SCAN", "program": "our DFT code", "energy_above_hull_meV_per_atom": 27, "magnetic_order_without_4f_moments": "ferrimagnetic", "kind_of_order_is_decided_in_this_method": false}, "notes_on_the_results": {"notes": ["The plasma frequency is 2.06 eV along b, 1.63 along c and 1.53 along a, with a root mean square of 1.76.", "The resistivity times λ is 26.0 × 10⁻¹⁶ Ω m² along b, 38.6 along c and 43.0 along a, with a harmonic mean of 34.2.", "The mean plasma frequency is 0.93 eV for the majority spin and 1.49 eV for the minority spin, which add in squares. In these sums the two spins have 0.18 and 0.45 states per eV and atom, with root-mean-square velocities of 2.00 and 2.01 × 10⁵ m/s. With one relaxation time, the current's spin polarisation is 43%, in favour of the minority spin.", "The remaining notes are on the crystal's structure and ground state.", "The crystal's relaxation began in space group Cmcm with 12 atoms in the primitive cell, and didn't keep that symmetry."]}, "run_times": {"this_property": ["Our DFT code, r²SCAN single point with band energies, 11 runs (12 atoms, 384 k-points, spin-polarised): from 79 s (bands at 450 k-points) to 5.7 min (bands at 320 k-points) on 16 vCPUs, summing to 38 min.", "BoltzTraP2, band interpolation and Boltzmann transport, 4 runs (12 atoms, 16 bands): from 5 s (100 irreducible k-points) to 16 s (1,801 irreducible k-points) on 4 vCPUs (Intel Xeon), summing to 33 s.", "Together these used 10 vCPU-hours."]}}